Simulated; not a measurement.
{"formula": "C22H36N2O8S2", "space_group": "P-1", "property": "refractive index and optical absorption", "method": {"name": "r²SCAN+rVV10 by independent particles, moved to HSE06's gap, without excitons, local fields, phonons or spin–orbit coupling", "program": "dft", "known_error": "In our tests on three crystals of molecules or rare-gas atoms the refractive index was 6 to 9% too high, partly because their relaxed cells are denser than the measured ones."}, "notes": ["Local fields, which are strong in a molecule or a molecular ion, would lower the index most along its bonds, and can halve the birefringence, though they hardly changed a carbonate's.", "The onsets rest on HSE06's gap, which is too narrow in such crystals, and leave out excitons, which lower a real edge and so take back much of that error, or reverse it. In our two tests, that gap lay 0.3 and 0.4 eV above the measured edge of absorption.", "Coordinates of k are in the reciprocal axes of the conventional cell.", "The remaining notes are on the crystal's structure and ground state.", "In a crystal of molecules, the gap in r²SCAN+rVV10 was typically 35 to 45% narrower than by G₀W₀ in our tests."], "values": {"refractive_index_at_long_wavelengths": 1.69, "electronic_permittivity": 2.86, "refractive_index_at_589_nm": 1.73, "refractive_index_at_589_nm_by_polarisation": {"at 53° from c": 1.57, "at 36° from b": 1.73, "at 38° from c": 1.89}, "birefringence_at_long_wavelengths": 0.261, "birefringence_at_589_nm": 0.323, "abbe_number": 20, "onset_of_direct_absorption_at_1_per_μm_eV": 3.97, "onset_above_band_gap_eV": 0.0, "onset_of_direct_absorption_at_10_per_μm_eV": 3.99, "direct_absorption_at_589_nm_per_μm": 0, "efficiency_of_an_ideal_solar_cell_0.5_μm_thick_by_direct_absorption_percent": 0.0}, "structure": {"cell": {"a": 5.644, "b": 8.365, "c": 13.565, "alpha": 93.09, "beta": 97.56, "gamma": 106.95}, "sites": [["C", "2i", 0.0257, 0.1677, 0.1037], ["C", "2i", -0.0089, 0.1882, 0.5858], ["C", "2i", 0.0772, 0.0386, 0.0485], ["C", "2i", 0.1437, 0.707, 0.3629], ["C", "2i", 0.1725, 0.2426, 0.1939], ["C", "2i", 0.1635, 0.1268, 0.6595], ["C", "2i", 0.2816, 0.9858, 0.0882], ["C", "2i", 0.2852, 0.4803, 0.9305], ["C", "2i", 0.3744, 0.1887, 0.231], ["C", "2i", 0.4287, 0.0597, 0.1783], ["C", "2i", 0.4612, 0.3758, 0.9216], ["H", "2i", -0.0099, 0.4026, 0.6818], ["H", "2i", 0.0287, 0.3144, 0.4561], ["H", "2i", 0.1283, 0.3405, 0.2363], ["H", "2i", 0.1473, 0.9172, 0.4602], ["H", "2i", 0.0535, 0.0483, 0.7092], ["H", "2i", 0.131, 0.788, 0.9231], ["H", "2i", 0.1323, 0.4145, 0.97], ["H", "2i", 0.259, 0.7837, 0.314], ["H", "2i", 0.2525, 0.2263, 0.4846], ["H", "2i", 0.2668, 0.6632, 0.4165], ["H", "2i", 0.206, 0.5032, 0.8565], ["H", "2i", 0.2656, 0.4006, 0.5527], ["H", "2i", 0.2622, 0.0526, 0.6221], ["H", "2i", 0.3033, 0.2339, 0.7043], ["H", "2i", 0.3289, 0.8866, 0.0482], ["H", "2i", 0.3559, 0.2487, 0.8885], ["H", "2i", 0.3986, 0.5662, 0.1254], ["H", "2i", 0.4126, 0.981, 0.7926], ["O", "2i", 0.1876, 0.7033, 0.658], ["O", "2i", 0.4164, 0.6409, 0.9825], ["O", "2i", 0.4565, 0.1476, 0.4187], ["O", "2i", 0.4944, 0.4307, 0.3734], ["N", "2i", 0.1433, 0.2898, 0.5157], ["S", "2i", 0.4516, 0.727, 0.6502]], "relaxed_in": "r²SCAN+rVV10", "starting_structure": "a measured one from the Crystallography Open Database"}, "ground_state": {"method": "r²SCAN+rVV10", "program": "dft", "energy_above_hull_meV_per_atom": 142, "magnetic_order": "none"}, "notes_on_the_results": {"notes": ["Every transition is moved up by 0.72 eV, which makes the least direct gap 3.97 eV, as in HSE06. That is also its band gap.", "The transition across r²SCAN+rVV10's least direct gap, at the zone-boundary point k = (0.5, −0.5, 0), is allowed: its Kane energy 2|p|²/m is 1.30 eV, as a mean over polarisations.", "Some polarisation reaches 1 per μm at 3.97 eV, and each has done so by 5.37 eV. But they don't all reach it at once until 5.64 eV.", "Up to 11 eV, the mean ε₂, smoothed by 0.1 eV, has 5 peaks, of which the lowest in energy and the most prominent are 3.3 at 4.2 eV, 0.81 at 4.9 eV, 2.0 at 5.7 eV and 1.2 at 6.7 eV.", "The remaining notes are on the crystal's structure and ground state.", "Its volume ends 9% smaller and its cell's c ends 6% shorter than in the measured structure from which it began. The calculation leaves out thermal and zero-point expansion."]}, "run_times": {"this_property": ["HSE06 single point with band energies (70 atoms, 16 k-points, bands at 4 k-points): 37 s on 32 vCPUs (AMD EPYC).", "r²SCAN+rVV10 single point with independent-particle optics (70 atoms, 30 k-points, 253 bands, k·p interpolation between the k-points): 76 s on 16 vCPUs (Intel Xeon).", "r²SCAN+rVV10 single point with independent-particle optics (70 atoms, 30 k-points, 1 k-point for the optics, 94 empty bands): 31 s on 16 vCPUs (Intel Xeon).", "Together these used 48 vCPU-minutes."]}}